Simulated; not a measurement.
{"material": "amorphous SiO₂/largely crystalline HfO₂ with an oxide layer of 75% Ga and 25% Te", "family": "dipole layers between amorphous silica and largely crystalline hafnia", "design": {"dopant": "Te", "codopant": "Ga", "share": 75}, "added_cations_1e14_per_cm2": {"Ga": 5.44, "Te": 1.81}, "method": "Learned potentials made this structure. NEP89 quenched the two films, and PET-MAD relaxed them, and then, with every mass set to 25 u, melted the middle of the stack at 5000 K, held it at 3200 K for 4.5 ps, cooled it to 1400 K in 9 ps and then to 100 K, and relaxed it. r²SCAN at 500 eV (PAW, Γ point, dipole correction) then relaxed it for up to 12 steps, towards 0.12 eV/Å. Atoms tagged 0 stayed where the potentials put them, and those tagged 2 moved as one body. The undoped stacks' and crystalline oxides' values were calculated beforehand in the DFT code, with the same PAW files. A threshold shift is the vacuum step of a blank, which is the same stack with a layer of HfO₂, less this stack's.", "check_against_measurements": "This method missed its check: for six elements, differences between mean shifts were 0.32 V off, where 0.25 was allowed and predicting no change gives 0.44. That supports a large change's direction, and not its size. The other quantities are unchecked. No measured shift was compared for Ga. No measured shift was compared for Te.", "limits": "There is no silicon channel, gate metal or fixed charge, and the layer was put at the interface by hand. The potentials have no explicit long-range electrostatics. PET-MAD's energies favour large dipoles more than r²SCAN's do, so it probably exaggerates differences between layers. The slab's free faces can set its gap. The melt's height is fixed by an assumed volume for each oxide, which the added thickness mostly repeats.", "note": "This is one small glass. Its step scatters from glass to glass by 0.6 to 1.2 V, depending on the layer, so only the mean of many is a prediction. A state's shares are as the DFT code divides it among the atoms, and another division would give other shares.", "zero_of_the_shifts": "The blank only adds HfO₂ to HfO₂, which should shift nothing, yet its vacuum step lies 0.26 ± 0.05 V from that of the stack with no layer, for an unknown cause. So the zero of these shifts is unsure by about that much, and those from the blank were mostly more negative than the measured ones. This layer's mean shift is negative from the blank and positive from the stack with no layer, so the calculation doesn't show which way it moves a threshold.", "threshold_shift_of_all_cells_V": {"mean": -0.071, "standard_error": 0.067, "cells": 128, "mean_from_the_stack_with_no_layer": 0.193}, "r2SCAN": {"vacuum_step_hafnia_less_silica_eV": -2.538, "slab_gap_eV": 2.349, "highest_filled_state_shares": {"O": 0.95, "Si": 0.01, "Hf": 0.0, "Ga": 0.04, "Te": 0.0}, "lowest_empty_state_shares": {"O": 0.42, "Si": 0.01, "Hf": 0.12, "Ga": 0.02, "Te": 0.43}, "threshold_shift_V": 1.121, "largest_force_left_eV_per_angstrom": 0.103, "dopants": {"Ga": {"effective_coordination_number": 4.02, "oxygen_bond_angstrom": 1.859, "share_of_its_oxygens_on_Si": 0.35, "share_of_its_oxygens_on_Hf": 0.6}, "Te": {"effective_coordination_number": 3.3, "oxygen_bond_angstrom": 1.951, "share_of_its_oxygens_on_Si": 0.14, "share_of_its_oxygens_on_Hf": 0.71}}, "Si_O_Si_bridges": 42, "oxygens_on_one_Si": 12, "O_O_bonds": 0}, "structure_from_the_learned_potentials": {"cell_angstrom": [10.5, 10.5, 29.0], "elements": "O O O O O O Si O O O O O Si Si O O Si O O Si O O Si Si O O O Si O Si Si O O O O O Si O O O Si O O Si Si Si O Si Si Si Si Si O O Si Si O O O O O Si O O Si O O O O O O O Hf O Hf Hf O Hf Hf Hf O Hf O O O O O O O Hf Hf O Hf Hf O O O O Hf O O O Hf O O O O Hf O O O O O Hf O O O Hf Hf Hf O Hf O O O Hf Hf O O O O O O O O O O Hf Hf O O O Hf O Ga Ga O O O Te Ga O O O Te Ga O Ga Ga O O O O O O", "tags": "110111010000111101000011111101010110011010100010111110011111100110000001211121212222122121212111212211212112111221112111122221221122122221211122111111111111111111111", "positions_angstrom": [[5.594, 8.392, 15.701], [1.568, 8.312, 12.014], [5.738, 10.232, 6.397], [2.916, 9.178, 15.262], [2.333, 5.855, 12.361], [3.72, 0.76, 11.169], [6.43, 6.566, 7.626], [9.237, 9.992, 12.99], [1.25, 0.537, 7.51], [0.655, 1.933, 5.39], [3.642, 8.702, 6.835], [6.142, 5.999, 9.147], [4.996, 4.445, 14.725], [5.019, 6.568, 10.171], [10.07, 1.311, 9.169], [3.262, 0.926, 13.808], [0.728, 7.141, 8.026], [2.258, 1.868, 9.504], [9.621, 7.134, 5.48], [8.644, 1.46, 8.365], [10.139, 5.967, 7.784], [3.02, 0.403, 5.717], [2.558, 4.387, 13.0], [8.808, 9.872, 11.437], [4.813, 5.135, 10.983], [8.036, 0.753, 11.106], [7.444, 5.387, 11.377], [0.132, 2.605, 12.794], [0.461, 9.756, 5.285], [3.124, 0.312, 15.302], [0.999, 1.764, 8.547], [3.39, 4.473, 14.404], [2.16, 6.698, 7.374], [0.954, 7.438, 9.591], [6.627, 2.988, 11.602], [4.944, 6.432, 6.911], [1.363, 0.512, 5.894], [7.917, 2.558, 9.348], [7.675, 8.766, 11.18], [7.773, 0.113, 8.139], [3.144, 0.488, 9.655], [8.379, 9.39, 5.968], [5.757, 4.817, 13.366], [7.14, 9.61, 7.025], [4.124, 10.233, 6.775], [3.674, 7.267, 7.546], [3.278, 3.138, 12.235], [10.28, 2.947, 6.375], [1.06, 6.9, 12.681], [6.543, 8.298, 12.265], [1.062, 8.758, 10.526], [7.998, 2.355, 10.976], [0.493, 2.526, 17.986], [0.056, 8.493, 7.431], [9.87, 8.713, 5.978], [2.889, 1.556, 12.331], [5.384, 7.643, 11.314], [10.146, 6.57, 12.014], [5.658, 3.08, 15.271], [1.002, 3.916, 13.214], [5.82, 9.537, 13.057], [9.252, 5.818, 6.428], [8.962, 2.128, 6.913], [8.942, 4.783, 13.881], [6.147, 4.56, 11.793], [9.746, 4.379, 5.784], [3.961, 7.389, 9.141], [6.796, 8.162, 7.689], [7.65, 5.815, 6.833], [4.055, 0.388, 8.268], [0.745, 3.134, 7.69], [2.175, 9.71, 9.817], [5.2, 6.607, 22.185], [8.8, 1.576, 19.931], [4.904, 0.519, 18.292], [8.44, 5.308, 17.799], [5.199, 2.723, 23.658], [7.07, 7.95, 19.566], [3.449, 4.019, 23.288], [1.714, 0.879, 18.209], [1.7, 2.724, 23.661], [6.951, 9.27, 23.286], [10.45, 0.24, 21.9], [6.949, 2.769, 21.704], [5.684, 9.307, 19.014], [5.202, 7.975, 23.656], [5.199, 10.416, 23.71], [3.463, 1.987, 18.17], [3.448, 2.768, 21.704], [5.102, 5.483, 18.063], [3.45, 9.27, 23.286], [1.934, 0.938, 16.182], [6.947, 4.019, 23.288], [10.434, 3.428, 19.725], [3.121, 9.909, 18.728], [0.886, 4.469, 16.018], [3.45, 0.241, 21.897], [10.373, 5.213, 18.569], [8.698, 6.606, 22.186], [10.453, 8.02, 21.7], [1.789, 7.266, 20.02], [0.257, 10.013, 18.902], [10.45, 9.267, 23.287], [1.701, 1.729, 20.079], [3.451, 5.492, 21.899], [8.549, 9.382, 20.167], [5.258, 1.488, 20.062], [1.699, 6.605, 22.184], [1.617, 4.331, 20.22], [6.672, 1.528, 17.948], [5.117, 4.15, 19.698], [8.7, 7.974, 23.657], [8.699, 10.416, 23.715], [6.768, 2.931, 19.556], [3.096, 4.869, 18.125], [9.163, 1.44, 16.512], [10.45, 2.767, 21.706], [9.272, 0.264, 14.759], [10.374, 7.873, 19.513], [3.203, 3.334, 19.707], [3.951, 7.345, 17.592], [5.201, 1.356, 22.186], [3.451, 8.019, 21.702], [1.699, 5.165, 23.712], [5.199, 5.165, 23.713], [7.251, 2.464, 16.255], [1.699, 1.356, 22.188], [8.701, 2.725, 23.661], [6.859, 6.581, 18.088], [9.251, 6.358, 16.207], [8.696, 5.165, 23.714], [6.948, 5.492, 21.899], [5.1, 5.549, 15.968], [6.953, 8.02, 21.701], [1.699, 7.974, 23.655], [6.952, 0.244, 21.898], [1.7, 10.415, 23.714], [3.538, 8.105, 19.506], [10.448, 4.019, 23.29], [6.621, 4.048, 17.712], [5.138, 6.873, 19.967], [8.756, 6.759, 20.073], [8.702, 1.357, 22.189], [10.447, 5.492, 21.9], [10.116, 7.909, 16.493], [1.42, 5.479, 17.566], [1.24, 1.522, 12.222], [10.137, 9.519, 10.589], [7.272, 0.601, 15.139], [3.937, 7.552, 15.622], [8.499, 6.078, 12.667], [0.878, 6.861, 14.324], [8.727, 3.838, 16.452], [9.392, 2.816, 11.774], [8.873, 0.022, 18.673], [5.871, 9.995, 14.774], [10.183, 2.067, 14.302], [10.371, 2.877, 16.201], [10.261, 5.464, 14.845], [7.331, 7.372, 13.322], [4.621, 0.416, 16.041], [8.948, 8.331, 18.009], [10.263, 9.462, 15.718], [1.014, 7.357, 17.598], [8.446, 4.067, 19.557]]}, "structure_after_r2SCAN": {"cell_angstrom": [10.5, 10.5, 29.0], "elements": "O O O O O O Si O O O O O Si Si O O Si O O Si O O Si Si O O O Si O Si Si O O O O O Si O O O Si O O Si Si Si O Si Si Si Si Si O O Si Si O O O O O Si O O Si O O O O O O O Hf O Hf Hf O Hf Hf Hf O Hf O O O O O O O Hf Hf O Hf Hf O O O O Hf O O O Hf O O O O Hf O O O O O Hf O O O Hf Hf Hf O Hf O O O Hf Hf O O O O O O O O O O Hf Hf O O O Hf O Ga Ga O O O Te Ga O O O Te Ga O Ga Ga O O O O O O", "tags": "110111010000111101000011111101010110011010100010111110011111100110000001211121212222122121212111212211212112111221112111122221221122122221211122111111111111111111111", "positions_angstrom": [[5.518, 8.249, 15.651], [1.469, 8.257, 12.018], [5.738, 10.232, 6.397], [2.856, 9.011, 15.144], [2.244, 5.776, 12.347], [3.703, 0.685, 11.149], [6.43, 6.566, 7.626], [9.128, 9.901, 12.916], [1.25, 0.537, 7.51], [0.655, 1.933, 5.39], [3.642, 8.702, 6.835], [6.142, 5.999, 9.147], [4.898, 4.288, 14.632], [4.973, 6.496, 10.139], [10.068, 1.316, 9.174], [3.209, 0.819, 13.749], [0.728, 7.141, 8.026], [2.255, 1.845, 9.509], [9.621, 7.134, 5.48], [8.644, 1.46, 8.365], [10.139, 5.967, 7.784], [3.02, 0.403, 5.717], [2.462, 4.291, 12.948], [8.716, 9.777, 11.354], [4.736, 5.026, 10.878], [7.937, 0.652, 11.026], [7.361, 5.254, 11.323], [0.062, 2.472, 12.745], [0.461, 9.756, 5.285], [3.039, 0.149, 15.209], [0.999, 1.764, 8.547], [3.283, 4.34, 14.361], [2.16, 6.698, 7.374], [0.95, 7.398, 9.596], [6.528, 2.866, 11.575], [4.944, 6.432, 6.911], [1.363, 0.512, 5.894], [7.886, 2.538, 9.34], [7.593, 8.654, 11.118], [7.773, 0.113, 8.139], [3.122, 0.45, 9.632], [8.379, 9.39, 5.968], [5.63, 4.718, 13.28], [7.14, 9.61, 7.025], [4.124, 10.233, 6.775], [3.674, 7.267, 7.546], [3.198, 3.055, 12.181], [10.28, 2.947, 6.375], [0.969, 6.826, 12.648], [6.485, 8.187, 12.229], [1.016, 8.725, 10.513], [7.911, 2.261, 10.948], [0.42, 2.367, 17.889], [0.056, 8.493, 7.431], [9.87, 8.713, 5.978], [2.836, 1.467, 12.279], [5.3, 7.502, 11.352], [10.064, 6.478, 11.983], [5.556, 2.912, 15.154], [0.908, 3.806, 13.15], [5.743, 9.422, 13.003], [9.252, 5.818, 6.428], [8.962, 2.128, 6.913], [8.838, 4.636, 13.798], [6.051, 4.444, 11.714], [9.746, 4.379, 5.784], [3.961, 7.389, 9.141], [6.796, 8.162, 7.689], [7.65, 5.815, 6.833], [4.055, 0.388, 8.268], [0.745, 3.134, 7.69], [2.121, 9.696, 9.819], [5.093, 6.408, 22.072], [8.697, 1.364, 19.805], [4.794, 0.335, 18.195], [8.341, 5.144, 17.689], [5.092, 2.524, 23.545], [6.956, 7.768, 19.451], [3.342, 3.82, 23.175], [1.604, 0.688, 18.11], [1.593, 2.525, 23.547], [6.844, 9.072, 23.172], [10.343, 0.042, 21.786], [6.842, 2.571, 21.59], [5.556, 9.124, 18.932], [5.095, 7.777, 23.543], [5.092, 10.217, 23.597], [3.356, 1.797, 18.077], [3.341, 2.57, 21.59], [5.001, 5.296, 17.949], [3.343, 9.071, 23.172], [1.835, 0.743, 16.089], [6.84, 3.821, 23.175], [10.328, 3.249, 19.618], [3.003, 9.72, 18.622], [0.781, 4.31, 15.931], [3.343, 0.043, 21.783], [10.278, 5.044, 18.482], [8.591, 6.407, 22.073], [10.346, 7.821, 21.586], [1.687, 7.076, 19.915], [0.138, 9.827, 18.79], [10.343, 9.068, 23.174], [1.594, 1.531, 19.978], [3.344, 5.293, 21.786], [8.439, 9.196, 20.056], [5.154, 1.302, 19.961], [1.592, 6.407, 22.07], [1.51, 4.133, 20.14], [6.554, 1.347, 17.837], [5.01, 3.967, 19.596], [8.593, 7.776, 23.544], [8.592, 10.218, 23.602], [6.654, 2.751, 19.441], [2.988, 4.691, 18.035], [9.067, 1.278, 16.458], [10.344, 2.568, 21.593], [9.186, 0.119, 14.691], [10.266, 7.667, 19.387], [3.096, 3.156, 19.597], [3.836, 7.166, 17.462], [5.094, 1.158, 22.072], [3.344, 7.82, 21.588], [1.592, 4.966, 23.598], [5.092, 4.967, 23.599], [7.142, 2.299, 16.158], [1.593, 1.157, 22.074], [8.594, 2.526, 23.548], [6.746, 6.391, 17.991], [9.146, 6.171, 16.114], [8.589, 4.966, 23.601], [6.841, 5.293, 21.785], [5.033, 5.375, 15.878], [6.846, 7.821, 21.587], [1.592, 7.775, 23.542], [6.845, 0.045, 21.785], [1.594, 10.216, 23.6], [3.429, 7.912, 19.378], [10.342, 3.821, 23.177], [6.514, 3.865, 17.613], [5.028, 6.69, 19.864], [8.641, 6.573, 19.97], [8.595, 1.158, 22.076], [10.34, 5.293, 21.787], [10.026, 7.717, 16.36], [1.318, 5.31, 17.458], [1.188, 1.413, 12.176], [10.069, 9.454, 10.538], [7.19, 0.442, 15.084], [3.883, 7.397, 15.494], [8.412, 5.956, 12.602], [0.773, 6.744, 14.299], [8.624, 3.66, 16.369], [9.304, 2.679, 11.766], [8.76, -0.183, 18.553], [5.786, 9.849, 14.714], [10.13, 1.92, 14.256], [10.277, 2.72, 16.12], [10.174, 5.295, 14.737], [7.289, 7.277, 13.288], [4.525, 0.253, 15.977], [8.843, 8.113, 17.903], [10.139, 9.303, 15.653], [0.908, 7.181, 17.497], [8.338, 3.878, 19.455]]}, "run_times": ["melt and quench of 2 cells with the learned potential PET-MAD, 64 runs (165 atoms): 2,039 to 6,008 s each on 4 vCPUs (AMD EPYC, Intel Xeon).", "r²SCAN relaxation, 128 runs (165 atoms): 120 to 684 s each on 16 vCPUs (AMD EPYC, Intel Xeon).", "HSE06 single point, 4 runs (165 atoms): 611 to 783 s each on 16 vCPUs (AMD EPYC)."]}